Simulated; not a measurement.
{"material": "amorphous SiO₂/largely crystalline HfO₂ with an oxide layer of 50% Ba and 50% Ga", "family": "dipole layers between amorphous silica and largely crystalline hafnia", "design": {"dopant": "Ga", "codopant": "Ba", "share": 50}, "added_cations_1e14_per_cm2": {"Ba": 3.63, "Ga": 3.63}, "method": "Learned potentials made this structure. NEP89 quenched the two films, and PET-MAD relaxed them, and then, with every mass set to 25 u, melted the middle of the stack at 5000 K, held it at 3200 K for 4.5 ps, cooled it to 1400 K in 9 ps and then to 100 K, and relaxed it. r²SCAN at 500 eV (PAW, Γ point, dipole correction) then relaxed it for up to 12 steps, towards 0.12 eV/Å. Atoms tagged 0 stayed where the potentials put them, and those tagged 2 moved as one body. The undoped stacks' and crystalline oxides' values were calculated beforehand in the DFT code, with the same PAW files. A threshold shift is the vacuum step of a blank, which is the same stack with a layer of HfO₂, less this stack's.", "check_against_measurements": "This method missed its check: for six elements, differences between mean shifts were 0.32 V off, where 0.25 was allowed and predicting no change gives 0.44. That supports a large change's direction, and not its size. The other quantities are unchecked. No measured shift was compared for Ba. No measured shift was compared for Ga.", "limits": "There is no silicon channel, gate metal or fixed charge, and the layer was put at the interface by hand. The potentials have no explicit long-range electrostatics. PET-MAD's energies favour large dipoles more than r²SCAN's do, so it probably exaggerates differences between layers. The slab's free faces can set its gap. The melt's height is fixed by an assumed volume for each oxide, which the added thickness mostly repeats.", "note": "This is one small glass. Its step scatters from glass to glass by 0.6 to 1.2 V, depending on the layer, so only the mean of many is a prediction. A state's shares are as the DFT code divides it among the atoms, and another division would give other shares.", "zero_of_the_shifts": "The blank only adds HfO₂ to HfO₂, which should shift nothing, yet its vacuum step lies 0.26 ± 0.05 V from that of the stack with no layer, for an unknown cause. So the zero of these shifts is unsure by about that much, and those from the blank were mostly more negative than the measured ones.", "threshold_shift_of_all_cells_V": {"mean": -0.695, "standard_error": 0.082, "cells": 128, "mean_from_the_stack_with_no_layer": -0.43}, "r2SCAN": {"vacuum_step_hafnia_less_silica_eV": -0.191, "slab_gap_eV": 4.219, "highest_filled_state_shares": {"O": 0.95, "Si": 0.0, "Hf": 0.05, "Ga": 0.0, "Ba": 0.0}, "lowest_empty_state_shares": {"O": 0.65, "Si": 0.11, "Hf": 0.06, "Ga": 0.08, "Ba": 0.1}, "threshold_shift_V": -0.356, "largest_force_left_eV_per_angstrom": 0.034, "dopants": {"Ba": {"effective_coordination_number": 5.35, "oxygen_bond_angstrom": 2.662, "share_of_its_oxygens_on_Si": 0.39, "share_of_its_oxygens_on_Hf": 0.61}, "Ga": {"effective_coordination_number": 4.34, "oxygen_bond_angstrom": 1.884, "share_of_its_oxygens_on_Si": 0.06, "share_of_its_oxygens_on_Hf": 0.88}}, "Si_O_Si_bridges": 45, "oxygens_on_one_Si": 6, "O_O_bonds": 0}, "structure_from_the_learned_potentials": {"cell_angstrom": [10.5, 10.5, 29.0], "elements": "O O Si Si O O O O O Si O O O Si Si Si O O Si O Si O O Si O Si O Si O O O O O O O Si Si O Si O Si Si Si O O O Si Si O Si O O O O Si O O Si O O O O O O Si O O O O O Si O Hf O O O O Hf Hf Hf O O O O O Hf O Hf O Hf O O O O Hf Hf O O Hf O O O Hf Hf Hf O O O O Hf O O Hf O O Hf Hf O O O O O O O O Hf O Hf O O O O Hf O O O Hf Hf O Hf O O Hf O O O Ga Ga O O O Ba Ba O O Ga Ga O Ba O O Ba", "tags": "010111000101001111101011001110110110000000100001010000011011101101010011221212221111212121112222121211121222112221121122122111121112122122211212111111111111111111", "positions_angstrom": [[4.548, 9.423, 6.201], [9.845, 3.52, 9.251], [1.286, 8.733, 8.81], [0.322, 2.316, 9.718], [0.053, 6.73, 15.229], [1.462, 0.631, 12.132], [8.358, 1.677, 8.371], [8.595, 7.397, 7.664], [8.01, 4.345, 7.476], [4.888, 6.51, 10.128], [7.079, 8.586, 5.711], [10.032, 1.088, 10.452], [4.397, 6.359, 8.588], [4.321, 5.8, 7.091], [5.344, 9.557, 10.983], [2.301, 2.081, 11.867], [8.937, 8.682, 9.792], [7.728, 4.89, 12.263], [6.774, 4.421, 13.529], [0.946, 1.65, 8.353], [9.385, 7.297, 9.065], [2.76, 8.645, 8.122], [6.01, 1.642, 9.604], [4.667, 9.008, 13.922], [8.089, 6.135, 5.485], [7.242, 4.876, 6.132], [6.98, 9.876, 11.058], [4.379, 1.455, 9.607], [4.914, 9.835, 12.519], [6.336, 0.711, 5.229], [4.414, 10.335, 9.894], [3.878, 5.921, 11.282], [6.229, 2.314, 7.268], [5.134, 8.043, 10.52], [2.673, 5.494, 13.749], [0.662, 1.818, 6.742], [0.393, 9.435, 6.135], [3.767, 2.085, 8.203], [6.037, 2.273, 5.671], [2.039, 2.406, 6.166], [8.977, 3.139, 7.94], [6.831, 1.205, 8.269], [0.334, 10.412, 11.221], [0.237, 0.528, 5.836], [6.647, 10.227, 7.648], [4.456, 2.57, 5.53], [3.451, 2.866, 6.786], [8.297, 8.944, 11.236], [1.895, 8.942, 5.693], [3.95, 6.003, 12.914], [9.952, 2.892, 6.657], [6.951, 3.549, 5.159], [3.434, 4.455, 7.068], [9.718, 8.455, 5.542], [8.378, 7.651, 6.077], [3.655, 2.006, 10.923], [1.325, 2.909, 10.821], [3.227, 8.516, 6.548], [7.578, 0.058, 16.381], [7.462, 5.064, 14.871], [9.566, 9.677, 12.062], [3.613, 6.975, 6.221], [7.833, 7.252, 16.59], [6.337, 5.813, 10.299], [6.135, 9.835, 6.151], [8.9, 6.07, 10.02], [0.512, 7.299, 8.987], [7.833, 7.517, 11.883], [0.296, 9.447, 7.748], [5.799, 5.492, 6.525], [7.708, 6.045, 11.13], [1.21, 9.449, 10.251], [1.501, 0.178, 22.311], [5.336, 8.933, 21.832], [1.156, 7.121, 20.164], [0.133, 0.182, 23.784], [3.89, 7.189, 19.893], [9.338, 1.928, 23.411], [1.501, 7.178, 22.31], [9.338, 8.927, 23.414], [4.132, 7.534, 13.431], [6.464, 3.689, 20.238], [6.496, 0.152, 20.025], [4.058, 0.181, 20.212], [5.381, 7.181, 23.79], [4.996, 8.9, 19.694], [8.193, 0.178, 23.839], [5.071, 5.464, 19.743], [2.613, 1.928, 22.027], [10.363, 5.395, 19.655], [2.607, 6.954, 16.339], [6.419, 7.252, 20.176], [0.134, 7.181, 23.784], [8.193, 3.679, 23.838], [4.086, 8.927, 23.415], [6.75, 7.179, 22.316], [6.535, 5.45, 18.292], [0.086, 5.434, 21.827], [1.639, 5.457, 15.443], [7.861, 1.929, 22.028], [1.197, 5.421, 18.106], [1.231, 0.266, 20.042], [7.703, 3.693, 18.643], [1.501, 3.679, 22.31], [2.374, 7.221, 18.429], [8.192, 7.178, 23.841], [5.382, 0.18, 23.789], [7.862, 5.43, 22.027], [0.948, 2.353, 18.004], [5.055, 1.933, 19.739], [7.864, 8.928, 22.028], [5.382, 3.68, 23.79], [4.085, 5.428, 23.416], [9.28, 0.279, 19.865], [3.984, 3.676, 19.932], [4.086, 1.927, 23.417], [7.772, 0.409, 18.438], [9.118, 6.971, 19.687], [0.087, 8.933, 21.827], [5.335, 5.433, 21.833], [5.947, 8.501, 17.891], [0.133, 3.68, 23.782], [2.941, 3.679, 23.838], [10.396, 4.154, 15.509], [3.662, 9.862, 14.806], [10.347, 1.995, 19.673], [6.352, 2.115, 18.178], [6.75, 0.178, 22.317], [8.446, 8.983, 18.474], [1.275, 3.689, 20.149], [9.18, 3.717, 20.046], [2.941, 0.178, 23.839], [9.032, 5.697, 15.947], [0.086, 1.933, 21.825], [2.614, 8.929, 22.024], [3.491, 1.786, 18.258], [9.337, 5.428, 23.412], [6.75, 3.679, 22.316], [5.335, 1.934, 21.832], [2.533, 3.714, 18.455], [6.607, 2.86, 13.76], [2.94, 7.178, 23.837], [10.143, 8.843, 19.647], [2.613, 5.429, 22.026], [6.046, 8.644, 14.728], [9.068, 5.015, 17.818], [2.692, 0.231, 18.957], [6.934, 8.882, 16.32], [3.764, 5.405, 18.141], [2.411, 3.67, 16.254], [0.779, 8.571, 18.06], [5.198, 6.237, 16.094], [4.211, 1.954, 14.974], [5.285, 5.17, 13.429], [0.286, 1.112, 15.347], [7.55, 7.276, 18.611], [0.716, 2.613, 16.179], [3.32, 9.121, 18.308], [1.254, 9.203, 15.555], [8.883, 2.07, 18.119], [2.664, 2.662, 13.266], [8.533, 1.198, 14.246]]}, "structure_after_r2SCAN": {"cell_angstrom": [10.5, 10.5, 29.0], "elements": "O O Si Si O O O O O Si O O O Si Si Si O O Si O Si O O Si O Si O Si O O O O O O O Si Si O Si O Si Si Si O O O Si Si O Si O O O O Si O O Si O O O O O O Si O O O O O Si O Hf O O O O Hf Hf Hf O O O O O Hf O Hf O Hf O O O O Hf Hf O O Hf O O O Hf Hf Hf O O O O Hf O O Hf O O Hf Hf O O O O O O O O Hf O Hf O O O O Hf O O O Hf Hf O Hf O O Hf O O O Ga Ga O O O Ba Ba O O Ga Ga O Ba O O Ba", "tags": "010111000101001111101011001110110110000000100001010000011011101101010011221212221111212121112222121211121222112221121122122111121112122122211212111111111111111111", "positions_angstrom": [[4.548, 9.423, 6.201], [9.852, 3.514, 9.25], [1.286, 8.733, 8.81], [0.338, 2.318, 9.725], [0.024, 7.064, 14.91], [1.461, 0.61, 12.155], [8.358, 1.677, 8.371], [8.595, 7.397, 7.664], [8.01, 4.345, 7.476], [4.921, 6.553, 10.09], [7.079, 8.586, 5.711], [10.038, 1.089, 10.452], [4.397, 6.359, 8.588], [4.321, 5.8, 7.091], [5.394, 9.61, 10.822], [2.332, 2.055, 11.89], [8.952, 8.688, 9.776], [7.756, 4.912, 12.227], [6.69, 4.557, 13.447], [0.946, 1.65, 8.353], [9.39, 7.299, 9.061], [2.76, 8.645, 8.122], [6.025, 1.684, 9.606], [4.642, 9.236, 13.695], [8.089, 6.135, 5.485], [7.242, 4.876, 6.132], [7.024, 9.925, 11.0], [4.394, 1.454, 9.577], [4.82, 10.0, 12.263], [6.336, 0.711, 5.229], [4.481, 10.325, 9.676], [3.815, 6.07, 11.172], [6.229, 2.314, 7.268], [5.276, 8.079, 10.397], [2.629, 5.689, 13.596], [0.662, 1.818, 6.742], [0.393, 9.435, 6.135], [3.767, 2.085, 8.203], [6.037, 2.273, 5.671], [2.039, 2.406, 6.166], [8.977, 3.139, 7.94], [6.831, 1.205, 8.269], [0.345, 10.415, 11.217], [0.237, 0.528, 5.836], [6.647, 10.227, 7.648], [4.456, 2.57, 5.53], [3.451, 2.866, 6.786], [8.308, 8.958, 11.216], [1.895, 8.942, 5.693], [3.904, 6.193, 12.792], [9.952, 2.892, 6.657], [6.951, 3.549, 5.159], [3.434, 4.455, 7.068], [9.718, 8.455, 5.542], [8.378, 7.651, 6.077], [3.644, 1.916, 10.898], [1.345, 2.878, 10.835], [3.227, 8.516, 6.548], [7.486, 0.467, 15.989], [7.363, 5.207, 14.783], [9.584, 9.668, 12.044], [3.613, 6.975, 6.221], [7.848, 7.616, 16.215], [6.331, 5.792, 10.29], [6.135, 9.835, 6.151], [8.899, 6.067, 9.992], [0.512, 7.299, 8.987], [7.833, 7.532, 11.846], [0.296, 9.447, 7.748], [5.799, 5.492, 6.525], [7.71, 6.059, 11.097], [1.227, 9.463, 10.241], [1.475, 0.59, 21.922], [5.31, 9.344, 21.442], [1.137, 7.517, 19.765], [0.106, 0.593, 23.394], [3.884, 7.599, 19.508], [9.312, 2.339, 23.022], [1.474, 7.59, 21.92], [9.312, 9.338, 23.024], [4.105, 7.736, 13.271], [6.44, 4.081, 19.849], [6.471, 0.557, 19.61], [4.027, 0.594, 19.867], [5.355, 7.593, 23.401], [4.983, 9.317, 19.321], [8.166, 0.589, 23.45], [5.051, 5.864, 19.369], [2.587, 2.34, 21.638], [10.346, 5.809, 19.262], [2.604, 7.391, 16.008], [6.408, 7.671, 19.8], [0.107, 7.592, 23.395], [8.166, 4.09, 23.449], [4.059, 9.338, 23.026], [6.723, 7.59, 21.927], [6.536, 5.865, 17.943], [0.059, 5.845, 21.437], [1.594, 5.821, 15.3], [7.835, 2.34, 21.638], [1.185, 5.826, 17.664], [1.201, 0.656, 19.677], [7.689, 4.102, 18.277], [1.474, 4.09, 21.921], [2.371, 7.663, 18.062], [8.166, 7.589, 23.451], [5.355, 0.592, 23.399], [7.835, 5.841, 21.638], [0.96, 2.675, 17.662], [5.042, 2.326, 19.362], [7.837, 9.339, 21.638], [5.355, 4.092, 23.401], [4.059, 5.839, 23.027], [9.242, 0.688, 19.477], [3.964, 4.06, 19.564], [4.06, 2.338, 23.028], [7.754, 0.828, 18.036], [9.108, 7.399, 19.308], [0.06, 9.344, 21.438], [5.309, 5.844, 21.443], [5.939, 8.87, 17.516], [0.106, 4.091, 23.393], [2.914, 4.09, 23.449], [10.366, 4.482, 15.232], [3.679, 10.1, 14.604], [10.309, 2.397, 19.3], [6.328, 2.53, 17.776], [6.724, 0.589, 21.927], [8.445, 9.4, 18.046], [1.241, 4.119, 19.754], [9.152, 4.129, 19.678], [2.914, 0.589, 23.449], [9.004, 6.023, 15.615], [0.059, 2.344, 21.436], [2.588, 9.34, 21.634], [3.503, 2.16, 17.876], [9.311, 5.84, 23.023], [6.723, 4.09, 21.927], [5.308, 2.345, 21.443], [2.516, 4.092, 18.107], [6.46, 3.009, 13.657], [2.914, 7.589, 23.448], [10.13, 9.266, 19.256], [2.587, 5.84, 21.636], [6.082, 8.935, 14.394], [9.077, 5.436, 17.493], [2.664, 0.631, 18.605], [6.969, 9.247, 15.979], [3.741, 5.787, 17.784], [2.401, 3.988, 15.961], [0.785, 9.011, 17.684], [5.2, 6.64, 15.804], [4.326, 2.118, 15.073], [5.273, 5.396, 13.263], [0.197, 1.442, 15.031], [7.541, 7.685, 18.245], [0.722, 2.933, 15.823], [3.334, 9.546, 17.944], [1.209, 9.543, 15.115], [8.87, 2.488, 17.736], [2.714, 2.659, 13.266], [8.531, 1.501, 13.86]]}, "run_times": ["melt and quench of 2 cells with the learned potential PET-MAD, 64 runs (162 atoms): 2,363 to 5,085 s each on 4 vCPUs (AMD EPYC, Intel Xeon).", "r²SCAN relaxation, 128 runs (162 atoms): 105 to 721 s each on 16 vCPUs (AMD EPYC, Intel Xeon).", "HSE06 single point, 4 runs (162 atoms): 420 to 1,134 s each on 16 vCPUs (AMD EPYC, Intel Xeon)."]}